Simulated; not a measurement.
{"what": "The least recoil energy that knocks MoF off a surface, as in sputtering and in the ion step of plasma atomic layer etching", "surface": "bare Mo(100), then modified (added F: 2 in the cell, or 2.5 per nm²)", "kick": "It's given to the group MoF, led by its Mo, with ligands that it shared with its neighbours, along the outward normal. All its atoms get the same velocity, whereas a real collision usually hits one. Of a recoil of the Mo alone, only 83% would be the motion of the group as a whole, so its threshold could be quite different.", "series": "Other records change the material, its ending, the modifier, its coverage, the kicked atoms or the angle.", "method": "Born–Oppenheimer molecular dynamics in plane-wave PAW DFT, with r²SCAN in VASP, a cutoff of 400 eV and no dipole correction. It has a shifted 2×2 mesh, Gaussian smearing of 0.2 eV, whose free energy it follows, and the PAW files F and Mo.", "search": "The kicked atoms are given one common velocity, and the rest start still, at 0 K. Velocity Verlet moves them on VASP's forces, with no thermostat and a time step that keeps each move under about 0.1 Å. As bonds stretch, the electrons are solved again from spin-polarised starts, and a lower state is taken. A trial near the threshold then goes back to about where that state became the lower. The energy that it still gains is added to the outward motion of the kicked atoms and their ligands. A trial ends once the leading atom has turned back, or has come clear, with whatever it carries, by 2.5 Å more than the covalent radii's sum and at least 4 Å, or by 0.8 Å less once it's over the whole slab and pulled by under 0.2 eV/Å. One that does neither in 1.6 ps or 700 steps, or that nears the slab's next image, counts as not leaving. One that is clear counts as leaving if it has energy to spare. That is its kinetic energy along the normal, less the binding that remains and the numerical drift of the total energy, of which a hot molecule, or one with atoms that weren't kicked, is charged only its rise's share. The binding comes from the slab and the fragment calculated apart, each neutral and as it stands. Kicks are tried until one that takes it off and one that doesn't lie within 6%. That assumes that a stronger kick never does less, which can fail where the atom runs into others or can take them with it. Where that seemed likely, a weaker kick was tried too.", "limits": "This is one site and one direction, and counts only the first flight. What leaves is taken to be neutral, and the electrons stay in their lowest state that was found. Their total spin is free to change, which a real flight may be too quick for, and would then cost more. There are no vibrations, which would spread the threshold, and no spin–orbit coupling, which would lower it for a heavy open-shell atom. It isn't the ion energy at which sputtering begins, since an ion passes on only part of its energy, and that has to be turned outwards.", "check_against_measurements": "Three thresholds in r²SCAN were checked against electron-beam damage. A threshold's largest part is the energy to free an atom, which was checked by 24 elements' cohesive energies, without zero-point or spin–orbit terms. In r²SCAN those are a mean of 0.36 eV (6%) off, and the differences between elements 0.51 eV (25%), of which 94% have the right sign. The three thresholds meet the marks that were set beforehand, but those differences miss theirs, of 20%, so a comparison between elemental solids is rough. Mo's own cohesive energy is 5.70 eV, 16.5% under the measured one (Kittel, 2005). Its bonds to other elements weren't checked.", "slab": "Mo₅₆F₂, over 79 Å². The slab was cut from the bulk crystal, with 7 atomic layers. The lowest 2 are held at the bulk's places. The modified layer is the lowest, in r²SCAN+rVV10 in our DFT code, of those that learned potentials proposed after 5,244 trial structures. A plasma leaves a layer that is less ordered, and often thicker. Its lattice is r²SCAN+rVV10's, from our DFT code. Its free atoms were relaxed in r²SCAN in VASP, to a largest force of 0.03 eV/Å.", "threshold_in_r²SCAN": {"eV": 7.7, "between_eV": [7.496, 7.908], "found": "as the middle of those two kicks, to within 2.7%", "the_Mo_leaves_just_above_it_as": "MoF", "ratio_to_the_frozen_removal_energy": 1.04}, "the_kicked_atoms": {"about": "In r²SCAN, before the kick. Bonds are judged by distance, up to 1.25 times the covalent radii's sum, but none is counted between a compound's cations, and only one for an H on a non-metal. Bader's charges scatter by about 0.1 e between like atoms.", "kicked_mass_Da": 114.9, "depth_of_the_Mo_under_the_highest_atom_Å": 1.67, "bonds_to_the_rest_Å": {"Mo–Mo": [2.44, 2.64, 2.7, 2.75, 2.86, 2.9, 3.12, 3.49, 3.58], "F–Mo": [2.15]}, "bonds_within_the_group_Å": {"Mo–F": [2.13]}, "Bader_charges_e": {"the_kicked_Mo": 0.26, "the_whole_group": -0.43, "mean_of_the_atoms_that_hold_it": {"Mo": 0.06}}}, "frozen_removal_energy": {"about": "The energy to take the kicked atoms far away with every atom frozen, theirs and the slab's, as single points on the r²SCAN structure. The slab and the free atoms are each neutral, and each the lowest that a few starting spins led to. The other methods start from r²SCAN's electronic states, and only rVV10 has long-range dispersion. Nothing relaxes, so it's more than a desorption energy.", "eV": {"r²SCAN": 7.42, "r²SCAN+rVV10": 7.84, "PBEsol": 8.76, "RPBE": 6.78}, "the_methods": "agree that it costs energy", "spread_eV": 1.98, "spread_%_of_r²SCAN's": 26.8, "moments_in_r²SCAN_μB": {"free MoF": 5, "the slab that is left": 0.03}}, "trials_in_r²SCAN": [{"kick_eV": 7.496, "outcome": "the Mo turned back", "after_fs": 484, "steps_calculated": 152, "highest_rise_of_the_group's_centre_Å": 4.09, "gained_by_changes_of_spin_state_eV": 0.03, "drift_of_the_total_energy_%_of_the_kick": -2.4}, {"kick_eV": 7.908, "outcome": "MoF leaves", "after_fs": 265, "steps_calculated": 116, "highest_rise_of_the_group's_centre_Å": 4.43, "kinetic_energy_along_the_normal_eV": 0.38, "binding_that_remains_eV": 0.15, "spare_eV": 0.25, "gained_by_changes_of_spin_state_eV": 0.07, "drift_of_the_total_energy_%_of_the_kick": -0.3}, {"kick_eV": 10.68, "outcome": "MoF leaves", "after_fs": 157, "steps_calculated": 60, "highest_rise_of_the_group's_centre_Å": 4.6, "kinetic_energy_along_the_normal_eV": 3.2, "binding_that_remains_eV": 0.13, "spare_eV": 3.09, "gained_by_changes_of_spin_state_eV": 0.01, "drift_of_the_total_energy_%_of_the_kick": -0.3}], "the_slowest_flight_that_left": {"about": "In r²SCAN, after the kick of 7.908 eV. The rise, the kinetic energy and the pull are along the normal, for the centre of mass of the kicked atoms with any ligands that hung on them, less any that have broken away. Their moment is that within the PAW spheres, which hold only part of it.", "columns": ["fs", "rise_Å", "kinetic_energy_eV", "the_cell's_potential_energy_eV", "pull_back_eV_per_Å", "moment_μB"], "rows": [[15.34, 0.54, 6.54, 1.31, 3.9, 0.0], [31.86, 1.05, 4.86, 2.8, 2.89, 2.48], [50.37, 1.54, 3.62, 3.94, 2.25, 3.11], [73.57, 2.06, 2.57, 4.93, 1.79, 3.62], [96.45, 2.51, 1.91, 5.48, 1.51, 3.67], [128.17, 3.02, 1.26, 6.02, 1.16, 3.9], [167.4, 3.52, 0.78, 6.31, 0.72, 3.9], [216.43, 4.02, 0.5, 6.7, 0.34, 3.92]], "hardest_pull_eV_per_Å": 3.95, "at_a_rise_of_Å": 0.63, "as_MoF_comes_clear": {"angle_from_the_normal_deg": 36, "kinetic_energy_of_its_sideways_motion_eV": 0.21, "kinetic_energy_of_its_rotation_and_vibration_eV": 0.2, "kinetic_energy_of_the_slab_eV": 0.37, "largest_move_of_an_atom_of_the_slab_Å": 0.44}}, "tests_of_the_method": {"The frozen removal energy in r²SCAN on a shifted 4×4 mesh": {"eV": 7.46, "difference_eV": 0.04, "difference_%": 0.5}}, "structure": {"about": "In Å, with atoms counted from 0.", "cell": [[8.893, 0.0, 0.0], [0.0, 8.893, 0.0], [0.0, 0.0, 25.0]], "symbols": ["Mo", "Mo", "Mo", "Mo", "Mo", "Mo", "Mo", "Mo", "Mo", "Mo", "Mo", "Mo", "Mo", "Mo", "Mo", "Mo", "Mo", "Mo", "Mo", "Mo", "Mo", "Mo", "Mo", "Mo", "Mo", "Mo", "Mo", "Mo", "Mo", "Mo", "Mo", "Mo", "Mo", "Mo", "Mo", "Mo", "Mo", "Mo", "Mo", "Mo", "Mo", "Mo", "Mo", "Mo", "Mo", "Mo", "Mo", "Mo", "Mo", "Mo", "Mo", "Mo", "Mo", "Mo", "Mo", "Mo", "F", "F"], "positions": [[0.0, 2.223, 2.0], [2.223, 4.446, 2.0], [0.0, 6.67, 2.0], [2.223, 0.0, 2.0], [4.446, 2.223, 2.0], [6.67, 4.446, 2.0], [4.446, 6.67, 2.0], [6.67, 0.0, 2.0], [0.0, 0.0, 3.572], [2.223, 2.223, 3.572], [0.0, 4.446, 3.572], [2.223, 6.67, 3.572], [4.446, 0.0, 3.572], [6.67, 2.223, 3.572], [4.446, 4.446, 3.572], [6.67, 6.67, 3.572], [-0.001, 6.676, 5.12], [2.222, -0.006, 5.122], [0.0, 2.228, 5.121], [2.223, 4.441, 5.116], [4.448, 6.676, 5.116], [6.672, -0.004, 5.12], [4.443, 2.226, 5.116], [6.671, 4.44, 5.115], [0.0, 4.444, 6.706], [2.223, 6.671, 6.706], [0.002, 0.003, 6.706], [2.222, 2.221, 6.71], [4.443, 4.444, 6.704], [6.672, 6.668, 6.706], [4.447, -0.002, 6.706], [6.668, 2.224, 6.707], [-0.014, 2.225, 8.261], [2.207, 4.441, 8.251], [0.011, 6.674, 8.253], [2.235, -0.008, 8.266], [4.449, 2.202, 8.252], [6.67, 4.45, 8.249], [4.45, 6.667, 8.256], [6.669, 0.017, 8.252], [0.019, 0.015, 9.854], [2.203, 2.215, 9.834], [-0.033, 4.469, 9.86], [2.242, 6.615, 9.865], [4.462, 0.01, 9.868], [6.649, 2.224, 9.872], [4.434, 4.424, 9.796], [6.692, 6.693, 9.827], [0.041, 6.937, 11.276], [2.333, -0.32, 11.292], [-0.12, 2.528, 11.295], [2.254, 4.123, 11.353], [4.492, 6.804, 11.321], [6.744, -0.221, 11.269], [4.336, 2.501, 11.327], [6.617, 4.327, 11.324], [3.366, 3.4, 13.021], [5.554, 5.56, 12.734]], "held_atoms": [0, 1, 2, 3, 4, 5, 6, 7, 8, 9, 10, 11, 12, 13, 14, 15], "kicked_atoms": [51, 56], "direction_of_the_kick": [0, 0, 1], "moves_of_over_0.2_Å_by_the_end_of_the_trial_at_7.908_eV": {"Mo 49": [0.13, 0.16, 0.0], "Mo 50": [0.17, -0.3, -0.08], "Mo 51": [0.3, -1.31, 4.5], "Mo 53": [-0.14, 0.41, 0.08], "Mo 54": [0.06, -0.35, -0.09], "Mo 55": [-0.11, 0.33, 0.03], "F 56": [-1.87, 0.24, 4.11], "F 57": [-0.11, 0.04, 0.2]}}, "run_times": ["r²SCAN relaxation in VASP (58 atoms): 1,281 s on 32 vCPUs (Intel Xeon).", "single point in VASP (r²SCAN), 6 runs (56 to 58 atoms): 241 to 2,288 s each on 32 vCPUs (AMD EPYC, Intel Xeon).", "single points of a free atom or molecule in VASP, in several spin states (r²SCAN), 3 runs (2 atoms): 291 to 348 s each on 16 vCPUs (AMD EPYC, Intel Xeon).", "a leg of a r²SCAN trajectory in VASP, 16 runs (58 atoms): 2,260 to 9,854 s each on 32 vCPUs (AMD EPYC, Intel Xeon).", "single points in VASP (r²SCAN, r²SCAN+rVV10, PBEsol, RPBE), 2 runs (56 to 58 atoms): 351 to 573 s each on 32 vCPUs (AMD EPYC).", "single points of a free atom or molecule in VASP, in several spin states (r²SCAN, r²SCAN+rVV10, PBEsol, RPBE) (2 atoms): 362 s on 16 vCPUs (Intel Xeon).", "r²SCAN single point in VASP, with Bader's charges by critic2 (58 atoms): 362 s on 32 vCPUs (AMD EPYC)."]}